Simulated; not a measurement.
{"formula": "Y2InN", "space_group": "P6_3/mmc", "property": "orbital make-up of the electronic states", "method": {"name": "r²SCAN, with Löwdin's projections of the states", "program": "our DFT code", "known_error": "In our tests on 61 crystals, our DFT code and VASP agreed within 0.05 eV on a centre and 1 point on a share nine times in ten, but another choice of orbitals often changes a share by 10 to 60% of itself, and typically moves a centre by 0.1 eV, or by 0.3 for an early metal's d and 0.7 for a metal's p."}, "notes": ["Our DFT code projects the states on free atoms' orbitals, made orthogonal by Löwdin's method, and our own script averages over energy, so counts and shares are approximate.", "A shell's centre is the mean energy of the middle 80% of its filled states, over all its element's atoms, and its marks are the means around their 10% and 90% points. Its count includes its share of the bonds, so a formally empty shell has one too.", "What a shell has below the lowest energy that is counted, as in the 2s bands of N, O and F, is left out, so its count can be short.", "Energies are from the Fermi level, and states are counted down to −12 eV, or −17 for In 5s. A shell may have gaps between its marks, so its centre is a mean and needn't be a level. Weight in a distant band can pull a mark far out, and the centre too.", "Densities of states are of both spins, and are converged to about 5%, except beside narrow peaks and in dips. Those at the Fermi level are averaged over about 0.1 eV, so beside a steep edge they take in its tail.", "The rest of the states lies in shells that aren't named, such as most elements' outer s, or in no orbital, as between the atoms. Most metals' empty p shells aren't projected on, so their neighbours' counts and shares take in part of that weight.", "The d shell of Y is wide enough to take in part of the neighbours' states, so its weight in the filled states and at the Fermi level can be too high.", "These states are calculated without spin–orbit coupling, which would split In 5p."], "values": {"filled_shells": {"Y 4d": {"electrons_per_atom": 1.7, "centre_eV": -2.29, "lower_mark_eV": -4.5, "upper_mark_eV": -0.2}, "In 5s": {"electrons_per_atom": 1.2, "centre_eV": -4.96, "lower_mark_eV": -7.0, "upper_mark_eV": -2.4}, "In 5p": {"electrons_per_atom": 2.2, "centre_eV": -1.62, "lower_mark_eV": -5.3, "upper_mark_eV": -0.4}, "N 2p": {"electrons_per_atom": 4.1, "centre_eV": -3.62, "lower_mark_eV": -4.3, "upper_mark_eV": -3.1}}, "states_at_the_fermi_level_per_eV_per_atom": 0.53, "mean_states_per_eV_per_atom_in_ranges_from_the_fermi_level": {"−1.5 to 0 eV": 0.57, "−0.3 to 0 eV": 0.58, "0 to 0.3 eV": 0.49, "0 to 1.5 eV": 0.38}, "shares_at_the_fermi_level_percent": {"Y 4d": 76, "In 5p": 18, "In 5s": 2, "N 2p": 2, "the rest": 3}, "states_at_the_fermi_level_per_eV_per_atom_of_its_element": {"Y 4d": 0.81, "In 5s": 0.038, "In 5p": 0.37, "N 2p": 0.037}}, "structure": {"cell": {"a": 3.535, "c": 15.694}, "sites": [["Y", "4f", "1/3", "2/3", 0.5848], ["In", "2c", "1/3", "2/3", 0.25], ["N", "2a", 0, 0, 0]], "relaxed_in": "r²SCAN", "starting_structure": "a calculated one from the Alexandria database"}, "ground_state": {"method": "r²SCAN", "program": "our DFT code", "energy_above_hull_meV_per_atom": 100, "magnetic_order": "none"}, "notes_on_the_results": {"notes": ["Within 1.5 eV of the Fermi level the density of states, per eV and atom and averaged over about 0.1 eV, is highest (0.98) at −0.60 eV. It stays above half of that from −0.88 to −0.43 eV. Within 1.5 eV of the Fermi level it is lowest (0.26) at +0.70 eV."]}, "run_times": {"this_property": ["Our DFT code, r²SCAN single point with density of states (8 atoms, 432 k-points, 2,205-point k-mesh for the density of states): 10 s on 16 vCPUs (AMD EPYC)."]}}